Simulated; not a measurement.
{"title": "Selective deposition: binding and first reactions of Hf(MeCp)₂Me₂ [dimethylbis(methylcyclopentadienyl)hafnium] on amorphous WO₃ with 4.1 OH per nm² (a model of tungsten's native oxide)", "notation": "A star marks what is bound to the surface. MeCp is methylcyclopentadienyl and Me is methyl.", "series": [{"series": "Selective deposition: Hf(MeCp)₂Me₂ [dimethylbis(methylcyclopentadienyl)hafnium] on each surface", "what_changes": "the surface"}, {"series": "Selective deposition: each precursor on amorphous WO₃ with 4.1 OH per nm² (a model of tungsten's native oxide)", "what_changes": "the precursor"}], "method": {"slab": "The slab is a free film of fixed area, which a learned potential quenched from the melt, gave three split water molecules on top, and annealed. r²SCAN+rVV10 then relaxed it, and found no lower form in three anneals of 2 ps from 700 K. Its lower part is held, and its back is bare. For this record DFT relaxed all but the 41 held atoms of the slab's 105 (W₂₄H₆O₇₅), in a periodic cell of 13.00 by 13.00 Å at 120° (1.46 nm²) that is 35 Å high.", "dft": "Plane-wave PAW DFT, with a cutoff of 540 eV (around which the plane waves fade out), the Γ point alone, Gaussian smearing of 0.01 eV and a dipole correction. Each gas is one molecule in a box, at the same cutoff. Structures were converged on r²SCAN+rVV10's own forces, to 0.03 eV/Å unless a doubt says otherwise, by our optimiser, in which a learned potential only chooses the next point. Each energy is then a single point with a search for lower electronic states, magnetic ones included. The values in HSE06-D3(BJ), optB88-vdW, rev-vdW-DF2 and ωB97M-V are such single points on r²SCAN+rVV10's structures, and not those methods' own minima or saddles. ωB97M-V was run only where r²SCAN+rVV10 gives the slab a gap of over 1.2 eV in all the states concerned.", "search_for_poses": "Poses of the whole molecule were proposed by the learned potential PET-MAD-S 1.6.0 and another learned potential, from 240 starts and by brief heating. DFT relaxed 7 of the lowest. The bound state is the lowest that stayed whole, of those and of the reactions' own starts, and a lower one may exist.", "search_for_reactions": "The sorts of reaction were chosen by rule, from the molecule's groups and the face's sites. Each was searched with the potential PET-MAD (PET-MAD-S 1.6, learned from r²SCAN without spin), with D3(BJ) added, from many docked starts at a few sites of each kind and from the lowest poses, by climbing from half-made bonds and by driving them. A second search with a learned potential proposed further paths. DFT followed the likeliest paths of the likeliest sorts, going by their tops and by how firmly their products are held. A product is its own path's, and a lower one may lie at another site. A saddle has a negative curvature in DFT, and was followed down on both sides. No barrier was searched for between the gas, the bound state and a path's own start. A lower path, or another reaction altogether, may exist.", "warnings": "The optimiser's points go through the program's interface for dynamics, which can warn of a trajectory's energy whenever the search jumps to an unrelated structure. A real change of electronic state at a given structure shows against its single point, and is then listed as a doubt.", "states": "All of these are r²SCAN+rVV10's, unless a key names another method. An atom's number is its place in the cell, and a bonded neighbour is any atom within about 1.3 times the sum of the covalent radii, which at a saddle can be a mere contact. Energies count from the surface before the step, with any arriving gas far away. An imaginary wavenumber is from DFT's curvature along a direction that the optimiser's model gave, so its size is a lower limit. A slab's gap and edges are those of the whole thin slab at its k-points, surface states and underside included, so they aren't the material's own. Where a molecule has no bound empty level, its LUMO is a state of its box. The dipole is the whole cell's, and is positive where its positive end is on top. Lists of vibrations hold the other atoms still, and so can give a smaller imaginary one. Positions are those of the molecule and the atoms that hold it, with the vacuum along +z."}, "known_errors": ["This method's transition states missed our check against measurements: r²SCAN+rVV10 put 18 of 19, mostly of small molecules on silicon and metals, lower against the gas than experiments do, and was off by 0.38 eV on average (76% of their mean size, or 3.7 decades in a rate at 250 °C), and rev-vdW-DF2 by 0.30 eV (59%). A second check judged r²SCAN+rVV10's mean errors by pass marks that we fixed beforehand. Its measurements are mostly of small molecules, and its desorptions mostly of weakly bound ones, near 200 K. The 55 free-energy barriers to desorption from metals were 22% off, mostly too high, which passes, but is no better than guessing one value for all (rev-vdW-DF2 was 30% off, mostly too low, and misses). Without Au and Ag r²SCAN+rVV10's error is 32%, which would miss. The 31 on bare oxides and graphite were 18% off, which passes (rev-vdW-DF2 was 29% off, and misses). The 20 prefactors of desorption were 1.5 decades off, mostly too high, which only just passes, but is no better than guessing one value for all. The 16 free-energy barriers to a first reaction on metals were 26% off, mostly too low, which misses (rev-vdW-DF2 was 26% off, mostly too low, and misses). The 14 free-energy barriers to a layer's decomposition on metals were 51% off, mostly too high, which misses, and is no better than guessing one value for all (rev-vdW-DF2 was 50% off, and misses). The worst was four times too high, in a perfect layer that left its fragments no free site, and 3 more layers gave no value. The 10 chances that a precursor reacts at a collision were 4.2 decades off, too high in 8, which misses, and is no better than guessing one value for all (rev-vdW-DF2 was 4.0 decades off, too high in 8, and misses). About half of those references are our estimates from the dose that saturates a face, whereas the calculation is for its best site. The 12 chances that H₂ or CH₄ reacts at a collision with a metal were 1.6 decades off, too high in 12, which passes (rev-vdW-DF2 was 1.0 decades off, too high in 10, and passes). The 43 full layers' densities were 27% off, which misses. On metals the outcome was right for 42 of 43 molecules that react on heating, and 18 of 27 that leave whole, which misses. Another 5 of its slowest cases hadn't ended. No rate was checked for a precursor of Mo, Ru or Hf, on a native oxide, or for any precursor on a layer.", "In r²SCAN+rVV10, 39 bound states moved by 0.02 eV on average (1% of the binding), and by 0.2 eV at most. The tops of 34 fastest reactions moved by 0.11 eV (11% of the barrier): four were lower by 0.1 to 0.5 eV, and three were higher, the worst by 0.8 and 1.2 eV. Once a slower reaction's top fell by 0.5 eV, which made it the fastest. Both searches share their potentials and their rules for sites, so they can miss the same path.", "Outside the rates, energies are electronic ones, extrapolated to no smearing, with no zero-point, thermal or entropy terms and no spin–orbit coupling. They hold for this slab and coverage, and the slab's size wasn't varied for this case.", "The face is one ideal slab, without steps, defects or impurities other than any that its description names, and it carries one such molecule in each cell.", "These are calculated steps on ideal slabs, and no forecast of whether or where a film grows, even where the methods agree. A rule that we built on such steps called 22 of 50 published cases of selective deposition rightly (44%), where always saying “no selectivity” gets 25."], "doubts": ["This is one patch of 1.5 nm² of one glass, whose sites differ from each other and from other patches'. All of its W is W(VI), where a real native oxide has lower oxides and the metal beneath it, which can take or give electrons.", "Some of these results are doubtful; see the notes after them."], "binding": {"value": {"quantity": "adsorption energy, which is negative where it binds. With its sign turned it's the barrier to desorption, if none lies in the way of adsorption", "eV": {"r²SCAN+rVV10": -1.0, "HSE06-D3(BJ)": -0.95, "optB88-vdW": -1.18, "rev-vdW-DF2": -0.87}, "agreement": "The slab's 4 methods with dispersion agree on the sign, and span 0.31 eV, or 31% of r²SCAN+rVV10's value."}, "relaxed_poses_above_the_lowest_in_r²SCAN+rVV10_eV": "0.00 (it reacted), 0.07, 0.07, 0.09 (it reacted), 0.11, 0.12, 0.13. These are the relaxations' own energies, before any search for a lower magnetic state.", "shortest_distances_Å": {"its C to the face's H": 2.3}, "states": {"the surface alone": {"bonded_neighbours_Å": {"O74": "W29 1.69", "H98": "O97 0.96"}, "bader_charges_e": {"O74": -0.84, "H98": 0.62}, "gap_eV": {"r²SCAN+rVV10": 2.83, "HSE06-D3(BJ)": 3.83}, "band_edges_from_the_vacuum_eV": {"r²SCAN+rVV10": {"highest_filled": -8.19, "lowest_empty": -5.36}, "HSE06-D3(BJ)": {"highest_filled": -8.97, "lowest_empty": -5.14}}, "dipole_e_Å": 0.36}, "the free molecule": {"bonded_neighbours_Å": {"Hf106": "12 C at 2.24 to 2.56", "C124": "H131 1.08, C123 1.41, C125 1.41, Hf106 2.51", "H132": "C125 1.08"}, "bader_charges_e": {"Hf106": 2.17, "C124": -0.13, "H132": 0.03}, "homo_lumo_gap_eV": {"r²SCAN+rVV10": 4.4, "HSE06-D3(BJ)": 5.24}}, "the bound molecule": {"bonded_neighbours_Å": {"O74": "W29 1.70", "H98": "O97 0.97", "Hf106": "12 C at 2.24 to 2.59", "C124": "H131 1.08, C125 1.41, C123 1.42, Hf106 2.52", "H132": "C125 1.08"}, "bader_charges_e": {"O74": -0.88, "H98": 0.63, "Hf106": 2.18, "C124": -0.19, "H132": 0.07, "sum over the atoms from the gas": 0.08}, "gap_eV": {"r²SCAN+rVV10": 0.91, "HSE06-D3(BJ)": 1.55}, "dipole_e_Å": 0.61}}, "vibrations": {"method": "r²SCAN+rVV10, harmonic, with imaginary wavenumbers written as negative", "moving_atoms": "C14H20Hf", "zero_point_energy_less_the_reactants_eV": 0.02, "wavenumbers_per_cm": [3255, 3240, 3234, 3226, 3217, 3212, 3209, 3207, 3118, 3115, 3105, 3085, 3084, 3083, 3070, 3063, 3021, 3021, 2994, 2984, 1521, 1520, 1494, 1493, 1481, 1476, 1439, 1437, 1435, 1428, 1426, 1424, 1418, 1411, 1401, 1395, 1379, 1377, 1261, 1259, 1258, 1254, 1164, 1105, 1092, 1088, 1070, 1066, 1053, 1048, 1043, 1039, 992, 987, 956, 951, 914, 906, 875, 870, 868, 863, 826, 823, 816, 806, 652, 646, 639, 634, 631, 630, 622, 616, 557, 500, 472, 443, 360, 349, 337, 332, 297, 289, 266, 262, 253, 228, 218, 185, 179, 174, 154, 148, 137, 134, 125, 72, 68, 62, 46, 37, 32, 21, 11]}, "positions_Å": "W29 -4.68 9.83 15.58; O74 -3.76 9.63 16.99; O97 0.55 13.06 16.23; H98 0.61 12.23 16.74; Hf106 -0.56 8.77 19.58; C107 -3.01 8.73 20.02; C108 -2.71 7.39 19.70; C109 -3.25 6.60 18.55; C110 -1.85 6.90 20.72; C111 -1.65 7.93 21.67; C112 -2.36 9.06 21.24; H113 -3.65 9.38 19.44; H114 -4.24 6.19 18.80; H115 -2.61 5.76 18.30; H116 -3.38 7.22 17.66; H117 -1.41 5.92 20.75; H118 -1.04 7.86 22.56; H119 -2.42 10.01 21.75; C120 -0.60 11.29 19.63; C121 0.78 10.98 19.55; C122 1.83 11.37 20.54; C123 1.00 10.34 18.31; C124 -0.24 10.28 17.60; C125 -1.23 10.87 18.42; H126 -1.09 11.79 20.45; H127 2.23 12.35 20.30; H128 2.66 10.66 20.54; H129 1.42 11.42 21.55; H130 1.94 9.94 17.97; H131 -0.40 9.82 16.64; H132 -2.27 10.97 18.17; C133 -0.10 7.18 18.04; H134 0.93 7.35 17.73; H135 -0.74 7.23 17.15; H136 -0.19 6.19 18.49; C137 1.20 8.24 20.85; H138 2.13 8.36 20.28; H139 1.32 8.82 21.77; H140 1.14 7.18 21.15"}, "notes_on_the_binding": ["HSE06-D3(BJ)'s values are less sure, since the program warned of the surface alone and the bound molecule (dispersion reference change)."], "reactions": [{"sort": "exchange of its Me with the face's O–H", "equation": "O–H* + Hf(MeCp)₂Me₂ → O–Hf(MeCp)₂Me* + CH₄", "reacting_bonds": {"where_the_path's_search_began": "at an OH bonded to one W, with that group's own hydrogen", "bonds_to_form": ["H102–C137", "Hf106–O56"], "bonds_to_break": ["O56–H102", "Hf106–C137"]}, "outcome": "One saddle was found on the path.", "values": [{"quantity": "barrier, from the bound molecule to the highest saddle", "eV": {"r²SCAN+rVV10": 0.27, "HSE06-D3(BJ)": 0.04, "optB88-vdW": 0.31, "rev-vdW-DF2": 0.26}, "agreement": "The slab's 4 methods with dispersion span 0.27 eV, or 100% of r²SCAN+rVV10's value."}, {"quantity": "energy of the highest saddle, from the reactants apart", "eV": {"r²SCAN+rVV10": -0.72, "HSE06-D3(BJ)": -0.9, "optB88-vdW": -0.87, "rev-vdW-DF2": -0.61, "ωB97M-V": -0.65}, "agreement": "The slab's 5 methods with dispersion agree on the sign, and span 0.29 eV, or 40% of r²SCAN+rVV10's value."}, {"quantity": "reaction energy with all the products on the surface, from the reactants apart", "eV": {"r²SCAN+rVV10": -2.94, "HSE06-D3(BJ)": -3.13, "optB88-vdW": -3.11, "rev-vdW-DF2": -2.73, "ωB97M-V": -3.01}, "agreement": "The slab's 5 methods with dispersion agree on the sign, and span 0.40 eV, or 14% of r²SCAN+rVV10's value."}, {"quantity": "reaction energy with the by-product in the gas, from the reactants apart", "eV": {"r²SCAN+rVV10": -2.75, "HSE06-D3(BJ)": -2.93, "optB88-vdW": -2.88, "rev-vdW-DF2": -2.58, "ωB97M-V": -2.83}, "agreement": "The slab's 5 methods with dispersion agree on the sign, and span 0.35 eV, or 13% of r²SCAN+rVV10's value."}, {"quantity": "desorption energy of the by-product, which includes the surface's relaxation afterwards, with no barrier searched for", "eV": {"r²SCAN+rVV10": 0.19, "HSE06-D3(BJ)": 0.2, "optB88-vdW": 0.23, "rev-vdW-DF2": 0.15, "ωB97M-V": 0.18}, "agreement": "The slab's 5 methods with dispersion agree on the sign, and span 0.08 eV, or 42% of r²SCAN+rVV10's value."}], "notes": ["HSE06-D3(BJ)'s values are less sure, since the program warned of the surface before the step, the path's start, the saddle, the path's end and the surface after the step (dispersion reference change)."], "states": [{"state": "the path's start", "is": "a minimum", "energy_eV": -0.82, "lengths_Å": {"H102–C137": 2.19, "Hf106–O56": 3.97, "O56–H102": 0.97, "Hf106–C137": 2.26}, "bonded_neighbours_Å": {"O56": "H102 0.97, W73 1.84", "H102": "O56 0.97", "Hf106": "12 C at 2.26 to 2.57", "C137": "H138 1.09, H140 1.10, H139 1.10, Hf106 2.26"}, "bader_charges_e": {"O56": -1.13, "H102": 0.65, "Hf106": 2.17, "C137": -0.51, "sum over the atoms from the gas": 0.08}, "gap_eV": {"r²SCAN+rVV10": 1.27, "HSE06-D3(BJ)": 1.95}, "dipole_e_Å": 1.03}, {"state": "the saddle", "is": "a saddle", "energy_eV": -0.72, "lengths_Å": {"H102–C137": 1.48, "Hf106–O56": 3.44, "O56–H102": 1.14, "Hf106–C137": 2.35}, "angles_deg": {"O56–H102–C137": 158, "Hf106–C137–H102": 79, "H102–O56–Hf106": 31, "C137–Hf106–O56": 48}, "imaginary_wavenumber_per_cm": 585, "bonded_neighbours_Å": {"O56": "H102 1.14, W73 1.78", "H102": "O56 1.14", "Hf106": "12 C at 2.24 to 2.58, H139 2.29", "C137": "H140 1.09, H138 1.09, H139 1.11, Hf106 2.35"}, "bader_charges_e": {"O56": -1.06, "H102": 0.55, "Hf106": 2.17, "C137": -0.52}, "gap_eV": {"r²SCAN+rVV10": 1.98, "HSE06-D3(BJ)": 2.65}, "dipole_e_Å": 1.56, "other_bonds_since_the_reactants": "Hf106–H139 formed"}, {"state": "the path's end", "is": "a minimum", "energy_eV": -2.94, "lengths_Å": {"H102–C137": 1.09, "Hf106–O56": 2.09, "O56–H102": 4.24, "Hf106–C137": 5.54}, "bonded_neighbours_Å": {"O56": "W73 1.81, Hf106 2.09", "H102": "C137 1.09", "Hf106": "O56 2.09, 11 C at 2.23 to 2.55", "C137": "H139 1.09, H140 1.09, H138 1.09, H102 1.09"}, "bader_charges_e": {"O56": -1.1, "H102": -0.01, "Hf106": 2.25, "C137": 0.0}, "gap_eV": {"r²SCAN+rVV10": 1.47, "HSE06-D3(BJ)": 2.11}, "dipole_e_Å": 1.26}, {"state": "the surface after the step", "is": "a minimum", "lengths_Å": {"Hf106–O56": 2.08}, "bonded_neighbours_Å": {"O56": "W73 1.80, Hf106 2.08", "Hf106": "O56 2.08, 11 C at 2.23 to 2.56"}, "bader_charges_e": {"O56": -1.1, "Hf106": 2.25}, "gap_eV": {"r²SCAN+rVV10": 1.52, "HSE06-D3(BJ)": 2.17}, "band_edges_from_the_vacuum_eV": {"r²SCAN+rVV10": {"highest_filled": -5.81, "lowest_empty": -4.29}, "HSE06-D3(BJ)": {"highest_filled": -6.24, "lowest_empty": -4.07}}, "dipole_e_Å": 1.23}, {"state": "the leaving gas", "is": "a molecule of CH₄", "lengths_Å": {"H102–C137": 1.09}, "bonded_neighbours_Å": {"H102": "C137 1.09", "C137": "H140 1.09, H139 1.09, H138 1.09, H102 1.09"}, "bader_charges_e": {"H102": -0.01, "C137": 0.02}, "homo_lumo_gap_eV": {"r²SCAN+rVV10": 9.74, "HSE06-D3(BJ)": 10.18}}], "vibrations_at_its_top": {"method": "r²SCAN+rVV10, harmonic, with imaginary wavenumbers written as negative", "moving_atoms": "C14H21Hf", "zero_point_energy_less_the_reactants_eV": -0.04, "wavenumbers_per_cm": [3240, 3238, 3227, 3223, 3216, 3206, 3201, 3200, 3129, 3127, 3124, 3104, 3082, 3081, 3079, 3060, 3022, 3020, 2996, 2901, 1521, 1520, 1505, 1497, 1486, 1476, 1475, 1445, 1441, 1438, 1434, 1432, 1419, 1411, 1405, 1403, 1380, 1377, 1310, 1269, 1259, 1258, 1255, 1193, 1159, 1094, 1083, 1065, 1064, 1055, 1050, 1047, 1042, 1042, 1002, 995, 993, 953, 948, 934, 922, 892, 872, 870, 857, 838, 824, 818, 813, 741, 647, 643, 632, 630, 625, 622, 586, 565, 488, 427, 377, 365, 358, 342, 334, 330, 326, 308, 305, 282, 266, 243, 238, 188, 172, 167, 158, 134, 104, 91, 65, 57, 49, 40, 31, 18, 12, -559]}, "positions_Å": {"the saddle": "O56 10.02 3.61 16.54; W73 10.12 3.68 14.76; H102 9.88 3.73 17.66; Hf106 10.61 5.40 19.42; C107 10.04 6.83 21.38; C108 9.96 7.70 20.27; C109 10.79 8.92 20.02; C110 8.89 7.24 19.46; C111 8.31 6.10 20.07; C112 9.04 5.84 21.26; H113 10.76 6.91 22.19; H114 10.32 9.78 20.50; H115 10.86 9.14 18.96; H116 11.79 8.82 20.43; H117 8.57 7.70 18.54; H118 7.48 5.54 19.68; H119 8.84 5.04 21.97; C120 12.38 4.68 21.00; C121 12.32 3.60 20.09; C122 12.03 2.17 20.44; C123 12.70 4.09 18.82; C124 13.06 5.45 18.95; C125 12.85 5.83 20.29; H126 12.15 4.63 22.05; H127 12.95 1.70 20.80; H128 11.69 1.61 19.57; H129 11.29 2.09 21.23; H130 12.72 3.50 17.91; H131 13.41 6.09 18.16; H132 13.03 6.80 20.71; C133 10.76 6.37 17.40; H134 11.43 5.76 16.78; H135 11.15 7.39 17.45; H136 9.78 6.41 16.93; C137 9.41 3.41 19.03; H138 9.75 2.40 18.81; H139 9.55 3.49 20.12; H140 8.33 3.47 18.88", "the surface after the step": "O56 10.07 3.74 16.65; W73 10.14 3.73 14.85; Hf106 10.25 4.16 18.69; C107 9.68 2.99 20.81; C108 8.48 3.67 20.47; C109 7.79 4.71 21.28; C110 8.01 3.09 19.26; C111 8.90 2.07 18.88; C112 9.95 2.01 19.83; H113 10.27 3.19 21.69; H114 7.09 4.24 21.98; H115 7.22 5.39 20.64; H116 8.49 5.31 21.86; H117 7.12 3.41 18.74; H118 8.86 1.48 17.98; H119 10.78 1.33 19.79; C120 12.07 4.96 20.22; C121 12.60 3.81 19.58; C122 13.10 2.57 20.24; C123 12.69 4.11 18.21; C124 12.26 5.44 18.00; C125 11.88 5.97 19.25; H126 11.88 5.06 21.28; H127 14.14 2.72 20.55; H128 13.08 1.72 19.56; H129 12.53 2.32 21.14; H130 13.03 3.41 17.46; H131 12.20 5.96 17.06; H132 11.49 6.96 19.42; C133 9.06 6.05 18.63; H134 9.45 6.66 17.80; H135 9.09 6.68 19.52; H136 8.01 5.84 18.41"}}, {"sort": "scission of its Hf–Me bond", "equation": "Hf(MeCp)₂Me₂ → Hf(MeCp)₂Me* + Me*", "reacting_bonds": {"where_the_path's_search_began": "with the molecule's Hf brought to an O atom bonded to one W, and its C to a W atom bonded to four O, across the bond between those", "bonds_to_form": ["Hf106–O74", "C133–W29"], "bonds_to_break": ["Hf106–C133"], "bonds_free_to_break_or_stay": ["O74–W29"]}, "outcome": "One saddle was found on the path.", "values": [{"quantity": "barrier, from the bound molecule to the highest saddle", "eV": {"optB88-vdW": 0.76, "rev-vdW-DF2": 0.76}}, {"quantity": "energy of the highest saddle, from the reactants apart", "eV": {"HSE06-D3(BJ)": -0.16, "optB88-vdW": -0.42, "rev-vdW-DF2": -0.11}}, {"quantity": "reaction energy with all the products on the surface, from the reactants apart", "eV": {"r²SCAN+rVV10": -1.4, "HSE06-D3(BJ)": -1.37, "optB88-vdW": -1.53, "rev-vdW-DF2": -1.18}, "agreement": "The slab's 4 methods with dispersion agree on the sign, and span 0.35 eV, or 25% of r²SCAN+rVV10's value."}], "notes": ["HSE06-D3(BJ)'s values are less sure, since the program warned of the surface before the step, the path's start, the saddle and the path's end (dispersion reference change)."], "states": [{"state": "the saddle", "is": "a saddle", "lengths_Å": {"Hf106–O74": 2.21, "C133–W29": 2.76, "Hf106–C133": 2.42, "O74–W29": 1.73}, "angles_deg": {"C133–Hf106–O74": 70, "W29–O74–Hf106": 133, "Hf106–C133–W29": 88, "O74–W29–C133": 68}, "imaginary_wavenumber_per_cm": 146, "bonded_neighbours_Å": {"W29": "O74 1.73, O63 1.78, O26 1.81, O18 1.85", "O74": "W29 1.73, Hf106 2.21", "Hf106": "O74 2.21, 12 C at 2.38 to 2.54", "C133": "H134 1.09, H135 1.09, H136 1.11, Hf106 2.42"}, "bader_charges_e": {"W29": 3.0, "O74": -1.01, "Hf106": 2.21, "C133": -0.47, "sum over the atoms from the gas": 0.16}, "gap_eV": {"r²SCAN+rVV10": 0.49, "HSE06-D3(BJ)": 1.1}, "dipole_e_Å": 0.9}, {"state": "the path's end", "is": "a minimum", "energy_eV": -1.4, "lengths_Å": {"Hf106–O74": 2.05, "C133–W29": 2.17, "Hf106–C133": 3.68, "O74–W29": 1.82}, "bonded_neighbours_Å": {"W29": "O63 1.75, O74 1.82, O18 1.89, O26 1.92, C133 2.17", "O74": "W29 1.82, Hf106 2.05", "Hf106": "O74 2.05, 11 C at 2.22 to 2.56", "C133": "H136 1.09, H134 1.09, H135 1.09, W29 2.17"}, "bader_charges_e": {"W29": 2.93, "O74": -1.13, "Hf106": 2.26, "C133": -0.36, "sum over the atoms from the gas": 0.48}, "gap_eV": {"r²SCAN+rVV10": 1.76, "HSE06-D3(BJ)": 2.42}, "dipole_e_Å": 1.45}]}], "other_sorts_that_were_searched": [{"sort": "scission of one of its C–H bonds", "equation": "Hf(MeCp)₂Me₂ → C₁₄H₁₉Hf* + H*, by C–H scission", "outcome": "The potential ranked it behind those above, so DFT didn't follow it."}, {"sort": "exchange of its MeCp with the face's O–H", "equation": "O–H* + Hf(MeCp)₂Me₂ → O–Hf(MeCp)Me₂* + MeCpH", "outcome": "The potential ranked it behind those above, so DFT didn't follow it."}], "rates": {"about": "Rates are by transition-state theory, from each named method's energies on r²SCAN+rVV10's structures, with a value for each temperature. The spread is the range of the methods' logarithms. rev-vdW-DF2 and optB88-vdW are close kin, so their agreement shows little. Gases are ideal, with their translation, rigid rotation, symmetry number and spin. Calculated vibrations are r²SCAN+rVV10's harmonic ones, of the whole molecule and of the surface's light atoms that it engages. A small imaginary one counts as real, and any under 50 cm⁻¹ is raised to that. Estimated vibrations come from a rule of ours, which turns a gas's rigid motions into soft vibrations and is fitted to calculated ones, so their prefactors are only typical ones. On 919 calculated states, most of them outside that fit, it misses the free energy's thermal part by 12% on average (about 13-fold in a rate at 280 °C), and by far more with bulky ligands, so it's shifted to match a like calculated state where there is one. Every site is taken to cover 0.2 nm², to match the calculated one, to ignore its neighbours and to trap each molecule that strikes it while it's empty. Desorption follows from that by detailed balance. “At once” marks a constant over kT/h, about 10¹³ s⁻¹, where this theory fails and no spread is given. A reaction's rate is how fast an unreacted site is converted for good, if that were its only reaction. A product can fall back until its by-product leaves, or until a further step uses it up, which is assumed to take a second. Only the time that a site spends unreacted is counted, so a rate can exceed that step's. The rate includes the wait for a molecule, so it can't exceed the collisions, and methods that all reach that limit may still differ on the barrier. Tunnelling, other conformers and a weakly bound molecule's free gliding are left out, so the spread isn't the whole error. These are single steps on an ideal face, and not rates of growth.", "celsius": [150, 250, 350, 450], "gas_pressure_Pa": 10, "log10_collisions_with_a_site_per_second": [4.1, 4.1, 4.0, 4.0], "the_whole_molecule": {"vibrations": "calculated", "entropy_of_adsorption_J_per_mol_K_at_250_C_and_1_bar": -189, "desorption": {"log10_prefactor_per_second_at_250_C": 17.7, "arrhenius_activation_energy_eV_at_250_C": {"r²SCAN+rVV10": 0.88, "rev-vdW-DF2": 0.75, "optB88-vdW": 1.06, "HSE06-D3(BJ)": 0.83}, "log10_rate_constant_per_second": {"r²SCAN+rVV10": [7.2, 9.2, 10.6, 11.5], "rev-vdW-DF2": [8.7, 10.5, 11.6, 12.4], "optB88-vdW": [5.0, 7.5, 9.1, 10.3], "HSE06-D3(BJ)": [7.8, 9.7, 11.0, 11.9], "spread": [3.7, 3.0, 2.5, 2.1]}}, "log10_share_of_sites_taken_if_it_did_not_react": {"r²SCAN+rVV10": [-3.1, -5.2, -6.5, -7.5], "rev-vdW-DF2": [-4.6, -6.4, -7.6, -8.4], "optB88-vdW": [-1.0, -3.4, -5.1, -6.2], "HSE06-D3(BJ)": [-3.7, -5.6, -6.9, -7.9], "spread": [3.6, 3.0, 2.5, 2.2]}}, "reactions": [{"equation": "O–H* + Hf(MeCp)₂Me₂ → O–Hf(MeCp)₂Me* + CH₄", "vibrations": "calculated", "over_its_transition_state_from_the_bound_molecule": {"log10_prefactor_per_second_at_250_C": 11.9, "arrhenius_activation_energy_eV_at_250_C": {"r²SCAN+rVV10": 0.19, "rev-vdW-DF2": 0.18, "optB88-vdW": 0.23}, "log10_rate_constant_per_second": {"r²SCAN+rVV10": [9.6, 10.0, 10.3, 10.5], "rev-vdW-DF2": [9.7, 10.2, 10.4, 10.6], "optB88-vdW": [9.1, 9.6, 10.0, 10.2], "HSE06-D3(BJ)": [12.3, 12.2, 12.2, 12.1], "spread": [3.2, 2.6, 2.2, 1.9]}}, "log10_reverse_rate_constant_per_second": {"r²SCAN+rVV10": [-13.8, -9.1, -5.9, -3.6], "rev-vdW-DF2": [-12.6, -8.2, -5.1, -2.9], "optB88-vdW": [-14.1, -9.3, -6.1, -3.7], "HSE06-D3(BJ)": [-14.0, -9.2, -6.0, -3.7], "ωB97M-V": [-15.4, -10.4, -7.0]}, "desorption_of_its_by_product": {"log10_prefactor_per_second_at_250_C": 13.3, "arrhenius_activation_energy_eV_at_250_C": {"r²SCAN+rVV10": 0.07, "rev-vdW-DF2": 0.04, "optB88-vdW": 0.12, "HSE06-D3(BJ)": 0.09, "ωB97M-V": 0.07}, "log10_rate_constant_per_second": {"r²SCAN+rVV10": [12.4, 12.6, 12.7, 12.7], "rev-vdW-DF2": [12.8, 12.9, 12.9, 13.0], "optB88-vdW": [11.8, 12.1, 12.3, 12.4], "HSE06-D3(BJ)": [12.2, 12.4, 12.5, 12.6], "ωB97M-V": [12.4, 12.6, 12.7, 12.7], "spread": [1.0, 0.8, 0.6, 0.6]}}, "log10_chance_that_a_colliding_molecule_reacts_before_it_leaves": {"r²SCAN+rVV10": [0.0, -0.1, -0.5, -1.1], "rev-vdW-DF2": [0.0, -0.5, -1.2, -1.8], "optB88-vdW": [0.0, 0.0, -0.1], "HSE06-D3(BJ)": [0.0, 0.0, 0.0, -0.2]}, "log10_rate_per_site_per_second_if_it_were_the_only_reaction": {"r²SCAN+rVV10": [4.1, 4.0, 3.6, 2.9], "rev-vdW-DF2": [4.1, 3.6, 2.2], "optB88-vdW": [4.1, 4.1, 4.0, 3.7], "HSE06-D3(BJ)": [4.1, 4.1, 4.0, 3.8]}}, {"equation": "Hf(MeCp)₂Me₂ → Hf(MeCp)₂Me* + Me*", "note": "By r²SCAN+rVV10 at 250 °C its product mostly falls back, so its rate rests on the assumed further step, and would be higher if that is quicker.", "vibrations": "calculated and estimated", "over_its_transition_state_from_the_bound_molecule": {"log10_prefactor_per_second_at_250_C": 11.9, "log10_rate_constant_per_second": {"rev-vdW-DF2": [3.2, 4.8, 6.0, 6.8], "optB88-vdW": [3.1, 4.8, 5.9, 6.7]}}, "log10_rate_per_site_per_second_if_it_were_the_only_reaction": {"r²SCAN+rVV10": [-1.9, -4.0, -5.5], "rev-vdW-DF2": [-1.6, -3.9, -7.0], "optB88-vdW": [2.1, -0.6, -2.9, -4.6], "HSE06-D3(BJ)": [-0.9, -2.2, -4.2]}}]}, "notes_on_the_results": {"doubts": ["D3's coefficients for W switch near these structures, by a step of about 0.13 eV for each such atom, so HSE06-D3(BJ)'s values are less sure."]}, "run_times": ["placing of the adsorbate's starts, by geometry alone: 9 s on 4 vCPUs (Intel Xeon).", "relaxations with a learned potential, and not DFT, 2 runs (140 atoms): 2 to 60 s each on one shared H100.", "anneals by molecular dynamics, and relaxations with a learned potential, and not DFT, 3 runs (135 to 140 atoms): 32 to 41 s each on one shared H100.", "search for poses with the learned potential PET-MAD-S 1.6.0 and D3 (140 atoms): 1,462 s on 16 vCPUs (Intel Xeon).", "r²SCAN+rVV10 relaxation, with the learned potential PET-MAD choosing the steps, 15 runs (105 to 140 atoms): 45 to 2,862 s each on 16 vCPUs (AMD EPYC, Intel Xeon).", "r²SCAN+rVV10 single point, with a search for lower electronic states, 14 runs (105 to 140 atoms): 95 to 568 s each on 16 vCPUs (AMD EPYC, Intel Xeon).", "r²SCAN+rVV10 relaxation of a molecule in the DFT code, with the learned potential PET-MAD choosing the steps (35 atoms): 57 s on 16 vCPUs (AMD EPYC).", "r²SCAN+rVV10 single point of a molecule in the DFT code, with a search for lower electronic states (35 atoms): 74 s on 16 vCPUs (AMD EPYC).", "search for the step's paths with the learned potential PET-MAD and D3(BJ), 4 runs (140 atoms): 3,687 to 5,111 s each on 32 vCPUs (AMD EPYC).", "first guesses at the step's saddles with the learned potential PET-MAD and D3(BJ), 4 runs (140 atoms): 411 to 601 s each on 16 vCPUs (AMD EPYC, Intel Xeon).", "searches for saddles and their ends with a learned potential, and not DFT, 12 runs (140 atoms): 23 to 429 s each on one shared H100.", "turning groups about their bonds, with no energies, 4 runs: 2 s each on 4 vCPUs (AMD EPYC).", "checks of the proposed structures with the learned potential PET-MAD and D3(BJ), 4 runs (140 atoms): 372 to 772 s each on 8 vCPUs (AMD EPYC).", "r²SCAN+rVV10 search for saddles and their ends in the DFT code, with the learned potential PET-MAD choosing the steps, 2 runs (140 atoms): 2,873 to 3,266 s each on 32 vCPUs (AMD EPYC).", "rev-vdW-DF2 single point of a molecule in the DFT code, with a search for lower electronic states (35 atoms): 54 s on 16 vCPUs (AMD EPYC).", "optB88-vdW single point of a molecule in the DFT code, with a search for lower electronic states (35 atoms): 38 s on 16 vCPUs (AMD EPYC).", "HSE06-D3(BJ) single point of a molecule in the DFT code, with a search for lower electronic states (35 atoms): 10 s on one H200.", "rev-vdW-DF2 single point, with a search for lower electronic states, 2 runs (105 to 140 atoms): 54 to 111 s each on 16 vCPUs (AMD EPYC, Intel Xeon).", "optB88-vdW single point, with a search for lower electronic states, 2 runs (105 to 140 atoms): 71 to 255 s each on 16 vCPUs (AMD EPYC, Intel Xeon).", "HSE06-D3(BJ) single point, with a search for lower electronic states (105 atoms): 20 s on one H200.", "rev-vdW-DF2 single points on 3 structures in the DFT code, with a search for lower electronic states (140 atoms): 187 s on 16 vCPUs (AMD EPYC).", "optB88-vdW single points on 3 structures in the DFT code, with a search for lower electronic states (140 atoms): 323 s on 16 vCPUs (Intel Xeon).", "HSE06-D3(BJ) single points on 3 structures in the DFT code, with a search for lower electronic states (140 atoms): 4,882 s on 16 vCPUs (Intel Xeon).", "r²SCAN+rVV10 relaxation of a molecule in the DFT code, with the learned potential PET-MAD choosing the steps (5 atoms): 60 s on 8 vCPUs (Intel Xeon).", "r²SCAN+rVV10 single point of a molecule in the DFT code, with a search for lower electronic states (5 atoms): 25 s on 8 vCPUs (Intel Xeon).", "ωB97M-V single point of a molecule in the DFT code, with a search for lower electronic states (35 atoms): 29 s on one H200.", "rev-vdW-DF2 single point of a molecule in the DFT code, with a search for lower electronic states (5 atoms): 20 s on 8 vCPUs (Intel Xeon).", "optB88-vdW single point of a molecule in the DFT code, with a search for lower electronic states (5 atoms): 22 s on 8 vCPUs (Intel Xeon).", "HSE06-D3(BJ) single point of a molecule in the DFT code, with a search for lower electronic states (5 atoms): 22 s on 8 vCPUs (Intel Xeon).", "ωB97M-V single point of a molecule in the DFT code, with a search for lower electronic states (5 atoms): 57 s on 8 vCPUs (Intel Xeon).", "ωB97M-V single point, with a search for lower electronic states (105 atoms): 62 s on one H200.", "rev-vdW-DF2 single points on 4 structures in the DFT code, with a search for lower electronic states (140 atoms): 470 s on 16 vCPUs (Intel Xeon).", "optB88-vdW single points on 4 structures in the DFT code, with a search for lower electronic states (140 atoms): 275 s on 16 vCPUs (AMD EPYC).", "HSE06-D3(BJ) single points on 4 structures in the DFT code, with a search for lower electronic states (140 atoms): 2,683 s on 16 vCPUs (Intel Xeon).", "ωB97M-V single points on 4 structures in the DFT code, with a search for lower electronic states (140 atoms): 10,494 s on 16 vCPUs (Intel Xeon).", "r²SCAN+rVV10 force constants by finite differences in the DFT code, 22 runs (35 to 140 atoms): 143 to 2,736 s each on 16 vCPUs (AMD EPYC, Intel Xeon).", "HSE06-D3(BJ) single point, with a search for lower electronic states (140 atoms): 479 s on 16 vCPUs (AMD EPYC).", "r²SCAN+rVV10 force constants by finite differences in the DFT code (5 atoms): 261 s on 8 vCPUs (Intel Xeon)."]}